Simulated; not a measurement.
{"formula": "Cu2CdGeS4", "space_group": "Pmn2_1", "property": "relaxed structure and ground state", "method": {"name": "vdW-DF3-opt2", "program": "VASP 6.6.1", "in_general": "The crystal is relaxed with density functional theory in VASP, a plane-wave PAW code, using vdW-DF3-opt2, a nonlocal van der Waals functional, with spin. DFT starts from a learned potential's guess (PET-MAD or PET-OMat) where that lies near the starting structure, and from the starting structure too where the guess goes far. A few collinear magnetic orders are tried wherever a moment survives, and the relaxation keeps the starting symmetry unless such an order lowers it. All this is at 0 K, for perfectly ordered crystals, without zero-point energy, spin–orbit coupling or a Hubbard U. VASP gives the energies, forces and stresses, and our own optimiser moves the atoms and the cell, with the stress corrected for the finite cutoff."}, "structure": {"cell": {"a": 7.708, "b": 6.549, "c": 6.309}, "sites": [["Cu", "4b", 0.2489, 0.1726, 0], ["Cd", "2a", 0, 0.3433, 0.4972], ["Ge", "2a", 0, 0.6764, 0.9948], ["S", "2a", 0, 0.342, 0.9001], ["S", "2a", 0, 0.705, 0.3538], ["S", "4b", 0.232, 0.8459, 0.862]], "relaxed_in": "vdW-DF3-opt2", "starting_structure": "a measured one from the Crystallography Open Database", "before_relaxation": {"space_group": "Pmn2_1", "cell": {"a": 7.692, "b": 6.555, "c": 6.299}, "sites": [["Cu", "4b", 0.248, 0.176, 0], ["Cd", "2a", 0, 0.348, 0.495], ["Ge", "2a", 0, 0.679, 0.99], ["S", "2a", 0, 0.351, 0.894], ["S", "2a", 0, 0.699, 0.338], ["S", "4b", 0.226, 0.844, 0.859]]}}, "values": {"volume_Å3_per_atom": 19.9, "density_g_per_cm3": 4.59, "formation_energy_eV_per_atom": -0.447, "band_gap_eV": 0.35, "least_direct_gap_eV": 0.35, "magnetic_order": "none"}, "measured": ["Measured at an unlisted temperature: a = 7.692 Å, b = 6.555 Å and c = 6.299 Å (Parthé et al., Acta Crystallographica B 25, 1164, 1969; COD 2107119). The relaxed volume is 0.3% larger. In the measured cell, the relaxed fractional coordinates put every atom within 0.09 Å of its measured place."], "notes_on_the_results": {"notes": ["Relaxed Cu₂CdGeS₄: space group Pmn2_1, 16 atoms in the primitive cell, 19.90 Å³ per atom, 4.59 g/cm³", "Neighbours: Cu has 4 S (2 at 2.29, 1 at 2.30 and 1 at 2.31 Å) [CuS₄ tetrahedron, angles 103 to 115°]. Cd has 4 S (2 at 2.54 and 2 at 2.56 Å) [CdS₄ tetrahedron]. Ge has 4 S at 2.27 Å [GeS₄ tetrahedron, angles 104 to 112°]. S1 has 1 Ge at 2.27 Å, 2 Cu at 2.30 Å and 1 Cd at 2.54 Å. S2 has 1 Ge at 2.27 Å, 2 Cu at 2.29 Å and 1 Cd at 2.54 Å. S3 has 1 Ge at 2.27 Å, 2 Cu at 2.29 and 2.31 Å and 1 Cd at 2.56 Å. The shortest Cu–Cd distance is 3.71 Å, Cu–Ge 3.77 Å, Cd–Ge 3.82 Å and Cu–Cu 3.84 Å.", "Formation energy: −0.447 eV per atom, from fcc Cu (space group Fm-3m), hcp Cd (space group P6_3/mmc), Ge (space group Fd-3m) and orthorhombic S₈ (space group Fddd).", "Magnetism: no moments survive from a start with parallel spins.", "Band gap (vdW-DF3-opt2): 0.35 eV, direct, at Γ."]}, "run_times": {"this_calculation": ["VASP, vdW-DF3-opt2 single point, 3 runs (16 atoms): from 55 s (3×3×3 k-mesh, spin-polarised, light settings) to 2.1 min (64 k-points) on 32 vCPUs (AMD EPYC), summing to 4.6 min.", "The learned potential PET-OMat, finite-difference Hessian to precondition DFT's relaxation (16 atoms): 9 s on 4 vCPUs (Intel Xeon).", "VASP, vdW-DF3-opt2 relaxation (16 atoms, 36 k-points, 3 steps): 3.1 min on 32 vCPUs (AMD EPYC).", "VASP, vdW-DF3-opt2 single point with band energies (16 atoms, 72 k-points, bands at 99 k-points): 3.8 min on 32 vCPUs (AMD EPYC).", "Together these used 6.2 vCPU-hours."]}}